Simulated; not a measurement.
{"material": "amorphous Si₅₃B₃₆Zr₁₁ oxide", "nominal_atomic_percent": {"B": 12.77, "O": 64.54, "Si": 18.79, "Zr": 3.9}, "how_its_cells_were_made": "The learned potential PET-MAD-S 1.6 cooled 6 melts of about 97 atoms (starting temperature 4100 to 4500 K) at 110 to 120 K/ps, with its pressure corrected to DFT's, to 45% of their starting temperature, and then to 300 K in a few ps. VASP, in r²SCAN+rVV10 without spin, then relaxed each glass's atoms and volume at 0 K. Springs kept the hot anions from pairing. So fast a quench leaves more disorder than a real glass has, and the composition may really crystallise or unmix.", "cell": "Number 6 of 6. One cell's values scatter about the glass's.", "atoms_in_the_cell": {"B": 12, "O": 62, "Si": 18, "Zr": 4}, "structure": {"method": "A learned potential's quench, last relaxed in r²SCAN+rVV10 by our DFT code.", "cubic_cell_side_angstrom": 11.063, "positions_angstrom": {"B": [[3.74, 3.45, 0.73], [10.76, 10.94, 2.13], [4.28, 1.31, 10.25], [6.92, 6.12, 10.01], [0.44, 5.6, 8.9], [0.26, 1.76, 0.57], [10.79, 1.66, 6.67], [4.44, 11.06, 3.58], [1.78, 3.1, 4.51], [8.6, 9.39, 8.12], [6.57, 9.83, 3.45], [4.17, 2.4, 4.16]], "O": [[4.46, 9.78, 8.84], [8.29, 9.7, 6.86], [1.7, 6.83, 0.49], [9.96, 9.2, 8.49], [8.58, 9.38, 0.35], [1.95, 3.96, 5.57], [1.98, 8.86, 2.13], [7.61, 9.12, 9.01], [5.99, 10.96, 7.0], [3.16, 10.66, 3.76], [3.52, 4.78, 9.05], [1.57, 6.54, 5.45], [9.76, 7.29, 6.71], [9.51, 1.19, 6.49], [0.86, 1.67, 10.43], [3.39, 0.23, 6.92], [7.98, 2.75, 8.28], [1.24, 10.98, 8.42], [4.62, 3.6, 1.68], [10.54, 4.98, 5.73], [4.81, 3.55, 4.42], [1.08, 8.43, 7.15], [2.37, 2.29, 8.07], [2.59, 4.27, 0.53], [6.02, 8.38, 6.32], [9.79, 10.11, 2.55], [8.4, 6.19, 4.74], [6.69, 5.55, 2.33], [10.98, 6.85, 8.97], [4.18, 0.19, 11.01], [9.32, 0.64, 9.16], [0.78, 9.29, 10.88], [0.91, 1.19, 6.16], [10.6, 0.59, 0.92], [5.95, 9.28, 10.99], [0.44, 4.72, 9.9], [7.03, 10.2, 4.68], [4.45, 6.45, 7.25], [0.86, 5.14, 2.33], [0.25, 2.84, 1.33], [3.36, 5.99, 2.39], [3.37, 8.73, 10.99], [0.54, 3.05, 3.91], [4.88, 1.23, 3.92], [5.32, 10.15, 3.03], [9.38, 7.52, 2.09], [1.14, 5.17, 7.74], [3.45, 8.35, 5.83], [0.84, 0.03, 2.82], [7.67, 5.02, 9.67], [5.64, 6.29, 9.59], [5.89, 4.32, 7.88], [8.33, 5.1, 7.15], [9.51, 4.19, 2.68], [1.25, 9.09, 4.62], [5.06, 6.53, 4.67], [10.72, 2.51, 7.81], [3.73, 2.51, 10.72], [4.79, 1.28, 8.98], [7.36, 9.07, 2.63], [2.79, 2.34, 4.04], [7.52, 7.11, 10.75]], "Si": [[2.13, 5.61, 1.45], [11.06, 3.8, 2.6], [4.77, 7.39, 5.98], [9.23, 5.88, 6.07], [9.23, 1.78, 8.04], [1.04, 5.16, 6.11], [4.83, 5.43, 8.43], [10.76, 7.92, 7.79], [8.8, 9.0, 1.93], [6.8, 9.79, 6.21], [1.99, 0.91, 7.37], [7.39, 8.71, 10.55], [1.83, 9.91, 3.35], [7.47, 4.28, 8.22], [1.92, 8.44, 0.58], [4.67, 0.03, 7.9], [1.86, 8.11, 5.75], [4.5, 9.73, 10.46]], "Zr": [[2.04, 3.55, 9.5], [11.03, 10.81, 9.86], [8.5, 5.88, 2.81], [4.96, 5.13, 3.21]]}}, "density": {"method": "The volume that VASP's r²SCAN+rVV10 gave after the learned potential's quench.", "known_error": "It was 4% from the measured density (root mean square) in 45 oxide glasses and dense films.", "g_per_cm3": 2.44}, "thermal_conductivity": {"method": "Calculated by the harmonic theory of Allen and Feldman, in r²SCAN+rVV10 without spin, by our plane-wave PAW DFT code. That relaxed the cell's atoms again at its volume, to 0.003 eV/Å, and found its force constants by perturbation theory, at 500 eV and Γ. They were interpolated to 4×4×4 wavevectors, with the long-ranged forces of the Born charges. A mode's diffusivity sums its couplings to the others by the heat flux, and we gave that sum's delta function a Gaussian's standard deviation of 1.7 meV, which is four spacings of the lower half of the modes. The modes have Bose–Einstein statistics, and the structure is frozen at every temperature. Anharmonicity, the long free paths of sound waves, any electrons' heat and a film's interfaces are left out.", "known_error": "It usually reads low, and it failed its check on films. For about 55 bulk oxide glasses at room temperature, it gave a median 0.8 of the measured value, and 0.65 to 1.1 for eight in ten. About a quarter of those were measured as diffusivities, which we multiplied by our own heat capacities. For 19 oxide and nitride films the median was 0.8 too, but that range was 0.5 to 1.6, and it predicted the changes between one laboratory's films no better than assuming none. In–Zn and In–Ga–Zn oxides read 0.45 to 0.75, and no oxide of Hf or Zr could be checked. Other temperatures are nearly unchecked, and the cold values can be much lower still, as Si₃N₄'s was at 100 K.", "at_300_k_w_per_m_k": 0.651, "along_x_y_and_z_at_300_k_w_per_m_k": [0.711, 0.699, 0.544], "by_temperature_w_per_m_k": {"100 K": 0.348, "150 K": 0.461, "200 K": 0.542, "250 K": 0.603, "300 K": 0.651, "400 K": 0.72, "500 K": 0.765, "600 K": 0.796}}, "dielectric_response": {"method": "Perturbation theory in r²SCAN+rVV10 by our DFT code, on a shifted 2×2×2 mesh, with the ions' part from the harmonic modes at Γ. One soft mode can dominate that part in a cell.", "known_error": "These weren't themselves checked against measurements. In 356 oxide cells both constants were a median 2% above those of a method in VASP, whose static constant erred by about 25% against measured oxides. That one was 1.6 to 1.8 times too high for five of nine films with much La or Zr, and only 0.4 to 0.6 of the four highest measured constants, those of Nb₂O₅, SrTa₂O₆, LaLuO₃ and a bismuth borate.", "electronic_dielectric_constant": 2.36, "static_dielectric_constant": 4.63, "mean_born_charges_e": {"B": 2.19, "O": -1.67, "Si": 3.33, "Zr": 4.34}}, "run_times": ["r²SCAN+rVV10 relaxation, perturbation theory with a field and Allen–Feldman sums in our DFT code (96 atoms): 437 s on 16 vCPUs (AMD EPYC)."]}